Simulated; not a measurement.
{"formula": "IrSBr", "space_group": "Pmmn", "property": "refractive index and optical absorption", "method": {"name": "r²SCAN+rVV10 by independent particles, moved to HSE06's gap, without excitons, local fields, phonons or spin–orbit coupling", "program": "dft", "known_error": "In our tests on 54 crystals with direct gaps over 1.2 eV, it missed the refractive index measured below the gap by 3% on average, while Abbe numbers were about a quarter too high, and absorption near the edge was often only half the measured."}, "notes": ["The onsets share the error of HSE06's gap. In our tests on nine compounds of Pd, Pt or Ir without moments, none an oxide, fluoride or chloride, HSE06 missed the measured gap by 0.3 eV on average, either way.", "Coordinates of k are in the reciprocal axes of the conventional cell.", "The remaining notes are on the crystal's structure and ground state.", "The ground state's two gaps alone don't show whether spin–orbit coupling has inverted the bands."], "caution": "Some of these results are doubtful; see the notes after them.", "values": {"refractive_index_at_long_wavelengths": 3.33, "electronic_permittivity": 11.8, "refractive_index_at_589_nm": 3.92, "refractive_index_at_589_nm_by_polarisation": {"along a": 3.18, "along b": 5.81, "along c": 2.76}, "birefringence_at_long_wavelengths": 1.928, "birefringence_at_589_nm": 3.044, "abbe_number": null, "onset_of_direct_absorption_at_1_per_μm_eV": 1.15, "onset_above_band_gap_eV": 0.02, "onset_of_direct_absorption_at_10_per_μm_eV": 1.69, "direct_absorption_at_589_nm_per_μm": 32, "efficiency_of_an_ideal_solar_cell_0.5_μm_thick_by_direct_absorption_percent": 32.5}, "structure": {"origin_choice": 2, "cell": {"a": 3.589, "b": 4.602, "c": 7.973}, "sites": [["Ir", "2a", 0.25, 0.25, 0.1273], ["S", "2b", 0.25, 0.75, 0.0603], ["Br", "2b", 0.25, 0.75, 0.6467]], "relaxed_in": "r²SCAN+rVV10", "starting_structure": "a calculated one, made by putting other elements into a structure from the Materials Project or the Crystallography Open Database and relaxing it with the learned potential PET-OMat"}, "ground_state": {"method": "r²SCAN+rVV10", "program": "dft", "energy_above_hull_meV_per_atom": 25, "magnetic_order": "none"}, "notes_on_the_results": {"notes": ["Every transition is moved up by 0.84 eV, which makes the least direct gap 1.15 eV, as in HSE06. The band gap in HSE06 is 1.12 eV, and without phonons nothing is absorbed between the two.", "The transition across r²SCAN+rVV10's least direct gap, at the zone-boundary point k = (0, 0, 0.5), is allowed: its Kane energy 2|p|²/m is 1.91 eV, as a mean over polarisations (0.00 along a, 5.7 along b and 0.00 along c).", "Some polarisation reaches 1 per μm at 1.15 eV, and at 2.58 eV all of them do, a spread of 1.43 eV. By axis, it is first reached at 2.25 eV along a, 1.15 eV along b and 2.58 eV along c.", "Up to 8 eV, the mean ε₂, smoothed by 0.1 eV, has peaks of 15 at 2.1 eV, 9.1 at 4.7 eV and 7.5 at 6.0 eV.", "Light of 589 nm lies above the direct gap, so the index there is the real part of a complex one, which we haven't tested and which can change fast with the wavelength. The mean index doesn't rise from 656 nm to 486, where it is 3.88 and 2.96, so it has no Abbe number.", "The mean indices, the absorption, its onsets and the efficiency are from n and k averaged over the three principal polarisations, whose permittivities are the eigenvalues of the complex tensor. The electronic permittivity is the mean of those eigenvalues in the static limit, and so needn't be the mean index squared. At 589 nm the three polarisations have indices of 2.76, 3.18 and 5.81, and coefficients 4πk/λ of 0.43, 0.77 and 94 per μm. Where the polarisations differ much, a real film or powder can be far from their mean, depending on its grains' size and orientation.", "Sunlight (AM1.5G) offers 43.7 mA/cm² above the band gap of 1.12 eV, of which a film 500 nm thick on a mirror, with no reflection at its front, absorbs 42.5. With only the radiative loss of a perfect absorber with that gap, a film's efficiency would be 32.5%. That is as uncertain as the absorption near the edge.", "The shift exceeds the gap that it corrects, so the strength of the absorption near the edge is uncertain. Local fields would lower the index and the absorption most for light polarised perpendicular to its layers. In our tests on four layered semiconductors, that index less the one within the layers was 0.2 to 0.6 too high, so a large birefringence may be half the real one, and a small one many times too small or of the wrong sign. If p, d or f levels of Ir form a band edge, spin–orbit coupling mixes them, which can shrink the spread between polarisations.", "Spin–orbit coupling, which is left out, widens the least direct gap by 0.14 eV, and may move the onsets by as much.", "The remaining notes are on the crystal's structure and ground state.", "In r²SCAN+rVV10, a gap as narrow as this crystal's is often half the real one, or less."]}, "run_times": {"this_property": ["HSE06 single point with band energies (6 atoms, 120 k-points, bands at 1 k-point): 16 s on 16 vCPUs (Intel Xeon).", "r²SCAN+rVV10 single point with independent-particle optics (6 atoms, 252 k-points, 126-point k-mesh for the optics, 66 bands, k·p interpolation between the k-points): 50 s on 4 vCPUs (Intel Xeon).", "r²SCAN+rVV10 single point with independent-particle optics (6 atoms, 252 k-points, 1 k-point for the optics, 19 empty bands): 28 s on 4 vCPUs (Intel Xeon).", "Together these used 9.5 vCPU-minutes."]}}